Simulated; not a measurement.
{"formula": "K2Zn5P4", "space_group": "Cmcm", "property": "electric field gradients and quadrupole couplings", "method": {"name": "r²SCAN", "program": "dft", "known_error": "In our tests on 74 crystals, 83 quadrupole couplings of various elements lay typically 10% from the measured ones, and within 25% four times in five, though small ones can be far off."}, "notes": ["The gradients are for atoms at rest. Vzz is the tensor's principal value of largest size. A coupling is the size of eQVzz/h, for the isotope's tabulated quadrupole moment Q (Stone, IAEA, INDC(NDS)-0833, 2021). A site's number counts its element's sites in the structure's order.", "The remaining notes are on the crystal's structure and ground state.", "The gap in r²SCAN is typically 20 to 30% too narrow, by our tests."], "caution": "Some of these results are doubtful; see the notes after them.", "values": {"sites": {"K": {"Vzz_1e21_V_per_m2": 1.67, "asymmetry": 0.47, "isotope": "39K", "quadrupole_coupling_size_MHz": 2.43, "highest_NQR_line_MHz": 1.26}, "Zn1": {"Vzz_1e21_V_per_m2": 2.12, "asymmetry": 0.97, "isotope": "67Zn", "quadrupole_coupling_size_MHz": 6.27, "highest_NQR_line_MHz": 1.66}, "Zn2": {"Vzz_1e21_V_per_m2": -3.56, "asymmetry": 0.39, "Vzz_axis": "along c (towards a neighbouring P)", "isotope": "67Zn", "quadrupole_coupling_size_MHz": 10.5, "highest_NQR_line_MHz": 3.06}, "Zn3": {"Vzz_1e21_V_per_m2": -3.1, "asymmetry": 0.25, "Vzz_axis": "at 16° to its shortest bond (to P)", "isotope": "67Zn", "quadrupole_coupling_size_MHz": 9.16, "highest_NQR_line_MHz": 2.71}, "P1": {"Vzz_1e21_V_per_m2": -1.62, "asymmetry": 0.69}, "P2": {"Vzz_1e21_V_per_m2": 1.64, "asymmetry": 0.64}}}, "structure": {"cell": {"a": 11.178, "b": 6.822, "c": 11.243}, "sites": [["K", "8e", 0.2135, 0, 0], ["Zn", "4c", 0, 0.012, 0.25], ["Zn", "8f", 0, 0.3431, 0.6065], ["Zn", "8g", 0.1461, 0.3857, 0.25], ["P", "8f", 0, 0.2807, 0.0998], ["P", "8g", 0.1565, 0.7587, 0.25]], "relaxed_in": "r²SCAN", "starting_structure": "a guess, made by putting other elements into another crystal's structure, and relaxing or resizing it with learned potentials"}, "ground_state": {"method": "r²SCAN", "program": "dft", "energy_above_hull_meV_per_atom": 0, "magnetic_order": "none"}, "notes_on_the_results": {"notes": ["Where the asymmetry is near 1, Vzz's sign and axis say little."]}, "run_times": {"this_property": ["r²SCAN single point with electric field gradients (22 atoms, 108 k-points): 18 s on 16 vCPUs (Intel Xeon)."]}}